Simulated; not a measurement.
{"formula": "KCuZrTeSe2", "space_group": "Cmcm", "property": "relaxed structure and formation energy", "method": {"name": "r²SCAN+rVV10", "program": "dft"}, "notes": ["A learned potential took the relaxation's first steps, and DFT finished it. No distortion of lower symmetry was looked for, except any that an order of spins or orbitals brings, so the crystal may be unstable against one.", "The values with spin–orbit coupling rest on a further run, with no atom moved. All the others leave it out. The states at the Fermi level that it has with the coupling are averaged over about 0.1 eV.", "The hull is built from a list of measured and predicted phases of these elements, in the same method. Most of those were relaxed by a learned potential and then loosely by DFT, which in a few left the potential's cell as it was.", "In our tests the cohesive energies of 22 transition metals missed by 0.4 eV per atom on average, and a compound carries its elements' errors in proportion.", "Our list of phases has no other structure of this formula, so none was compared.", "r²SCAN+rVV10 puts Cu's and Ag's filled d levels too high, so such a compound's gap is typically 0.6 to 1.1 eV too narrow, and can close."], "caution": "Some of these results are doubtful; see the notes after them.", "structure": {"cell": {"a": 3.939, "b": 15.165, "c": 10.554}, "sites": [["K", "4c", 0, 0.2296, 0.25], ["Cu", "4c", 0, 0.5266, 0.25], ["Zr", "4a", 0, 0, 0], ["Te", "4c", 0, 0.9162, 0.25], ["Se", "8f", 0, 0.3842, 0.5616]], "relaxed_in": "r²SCAN+rVV10", "before_relaxation": {"source": "a calculated one from the Open Quantum Materials Database", "space_group": "Cmcm", "cell": {"a": 3.95, "b": 15.644, "c": 10.621}, "sites": [["K", "4c", 0, 0.229, 0.25], ["Cu", "4c", 0, 0.5264, 0.25], ["Zr", "4a", 0, 0, 0], ["Te", "4c", 0, 0.9168, 0.25], ["Se", "8f", 0, 0.3862, 0.561]]}}, "values": {"formation_energy_eV_per_atom": -1.18, "energy_above_hull_meV_per_atom": 17, "cohesive_energy_eV_per_atom": 4.34, "band_gap_eV": 0.05, "gap_is_direct": true, "least_direct_gap_eV": 0.05, "density_g_per_cm3": 5.05, "volume_Å3_per_atom": 26.27, "magnetic_order": "none", "formation_energy_with_spin_orbit_eV_per_atom": -1.177, "band_gap_with_spin_orbit_eV": 0.0, "states_at_fermi_level_with_spin_orbit_per_eV_per_atom": 0.04, "dimensions_of_bonding": 3, "is_polar": false, "nearest_neighbours_Å": {"Cu–Se": 2.41, "Cu–Te": 2.58, "Zr–Se": 2.72, "K–Se": 3.29}, "neighbours": {"K": "6 Se (4 at 3.29 and 2 at 4.04 Å), 2 Te at 3.45 Å, 2 Cu at 3.65 Å and 2 K at 3.94 Å", "Cu": "2 Se at 2.41 Å, 2 Te at 2.58 Å and 4 Zr at 3.32 Å [CuSe₂Te₂ tetrahedron, angles 99 to 112°]", "Zr": "4 Se at 2.72 Å, 2 Te at 2.93 Å and 4 Cu at 3.32 Å [ZrSe₄Te₂ octahedron, angles 86 to 94°]", "Te": "2 Cu at 2.58 Å (99° apart), 2 Zr at 2.93 Å and 2 K at 3.45 Å", "Se": "1 Cu at 2.41 Å, 2 Zr at 2.72 Å and 3 K (2 at 3.29 and 1 at 4.04 Å)"}, "shortest_distances_of_other_pairs_Å": {"Cu–Cu": 3.94, "Zr–Zr": 3.94}, "lowest_mixture_of_other_formulas": [{"formula": "KCuZrSe3", "space_group": "Cmcm", "share_of_atoms": 0.667, "formation_energy_eV_per_atom": -1.324, "structure_is_from": "the Materials Project"}, {"formula": "KCuZrTe3", "space_group": "P2_1/m", "share_of_atoms": 0.333, "formation_energy_eV_per_atom": -0.944, "structure_is_from": "Alexandria"}], "energy_above_that_mixture_meV_per_atom": 17}, "notes_on_the_results": {"notes": ["With a gap as narrow as this crystal's, r²SCAN+rVV10 can put the wrong valley lowest, as it does in Ge.", "Through its 2 Te and 2 Se, Cu shares edges with 4 Zr, and corners with 2 Cu (Cu–Te–Cu 99°). Through its 2 Te and 4 Se, Zr shares edges with 4 Cu and 2 Zr, and corners with 2 Zr (Zr–Te–Zr 129°). That count leaves out K.", "The formation energy is relative to bcc K, fcc Cu, ω-Zr (lower in r²SCAN+rVV10 than its usual form), trigonal Te and trigonal Se.", "No lower state came from starting with parallel spins.", "The band gap is direct, at Γ.", "With spin–orbit coupling any gap is at most 0.01 eV."], "on_the_method": {"known_error": "On compounds with a large volume per atom in our tests, it missed measured formation enthalpies by 0.06 eV per atom and volumes by 1.7% on average. Its competing phases and elements may have used any of our builds. Put on one zero, their energies agreed within 0.13 meV per atom in nine of ten, but about one magnetic run in fifty ended in another state."}}, "run_times": {"relaxation_and_ground_state": ["The learned potential PET-MAD, first guess at the structure, which DFT may not use (12 atoms): 12 s on 4 vCPUs (AMD EPYC).", "r²SCAN+rVV10 single point, 3 runs (12 atoms): from 18 s (120 k-points, light settings) to 27 s (120 k-points) on 4 vCPUs (Intel Xeon), summing to 72 s.", "r²SCAN+rVV10 single point, 3 runs (12 atoms): from 9 s (120 k-points, spin-polarised, light settings) to 19 s (375 k-points) on 16 vCPUs (Intel Xeon), summing to 47 s.", "r²SCAN+rVV10 relaxation (12 atoms, 120 k-points, 6 steps): 13 s on 16 vCPUs (Intel Xeon).", "r²SCAN+rVV10 single point with band energies (12 atoms, 144 k-points, bands at 160 k-points): 23 s on 16 vCPUs (Intel Xeon).", "r²SCAN+rVV10 single point with band energies (12 atoms, 144 k-points, bands at 4 k-points): 23 s on 4 vCPUs (Intel Xeon).", "r²SCAN+rVV10+SOC single point with band energies (12 atoms, 120 k-points, bands at 8 k-points): 22 s on 16 vCPUs (Intel Xeon).", "r²SCAN+rVV10+SOC single point with density of states (12 atoms, 81 k-points, 648-point k-mesh for the density of states): 5.1 min on 16 vCPUs (Intel Xeon).", "Together these used 1.9 vCPU-hours."]}}